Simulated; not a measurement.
{"formula": "C10H4Cl6N2", "space_group": "C2/c", "property": "relaxed structure and formation energy", "method": {"name": "r²SCAN+rVV10", "program": "dft", "known_error": "On molecular and organic crystals with hydrogen in our tests, none with a Hubbard U, it put 14 formation energies 0.1 eV per atom below their measured enthalpies, and made volumes 5% too small, on average. Its competing phases and elements may have used any of our builds. Put on one zero, their energies agreed within 0.13 meV per atom in nine of ten, but about one magnetic run in fifty ended in another state."}, "notes": ["A learned potential took the relaxation's first steps, and DFT finished it. No distortion of lower symmetry was looked for, except any that an order of spins or orbitals brings, so the crystal may be unstable against one.", "The hull is built from a list of measured and predicted phases of these elements, in the same method. Most of those were relaxed by a learned potential and then loosely by DFT, which in a few left the potential's cell as it was.", "The cohesive energy is relative to free atoms, and not to free molecules.", "An organic compound can lie far above the hull and still keep, since its bonds change only over high barriers.", "The groups are judged by their atoms' distances, and leave out bonds to metals.", "A label such as C1 counts that element's sites, in the structure's order.", "The formation energy is relative to graphite, H₂ molecules, N₂ molecules and Cl₂ molecules.", "In a crystal of molecules, the gap in r²SCAN+rVV10 was typically 35 to 45% narrower than by G₀W₀ in our tests."], "values": {"formation_energy_eV_per_atom": -0.061, "energy_above_hull_meV_per_atom": 224, "cohesive_energy_eV_per_atom": 4.78, "band_gap_eV": 3.01, "gap_is_direct": false, "least_direct_gap_eV": 3.04, "density_g_per_cm3": 1.92, "volume_Å3_per_atom": 14.31, "magnetic_order": "none", "covalent_groups_of_non_metals_per_formula_unit": {"C10H4Cl6N2": 1}, "dimensions_of_bonding": 0, "is_polar": false, "nearest_neighbours_Å": {"C–H": 1.08, "C–N": 1.31, "C–C": 1.37, "C–Cl": 1.78}, "neighbours": {"C1": "3 C (2 at 1.41 and 1 at 1.42 Å)", "C2": "2 N at 1.35 Å and 1 C at 1.42 Å", "C3 and C5": "1 H at 1.08 to 1.09 Å and 2 C at 1.37 to 1.41 Å (C–C–C 118 to 119°)", "C4": "1 N at 1.31 Å and 2 C at 1.41 and 1.53 Å", "C6": "1 C at 1.53 Å and 3 Cl (2 at 1.78 and 1 at 1.79 Å)", "H1 and H2": "1 C at 1.08 to 1.09 Å", "N": "2 C at 1.31 and 1.35 Å (118° apart)", "Cl1, Cl2 and Cl3": "1 C at 1.78 to 1.79 Å"}, "lowest_mixture_of_other_formulas": [{"formula": "C", "share_of_atoms": 0.379}, {"formula": "C2Cl6", "space_group": "Pnma", "share_of_atoms": 0.303, "formation_energy_eV_per_atom": -0.301, "structure_is_from": "the Materials Project"}, {"formula": "NH4Cl", "space_group": "P-43m", "share_of_atoms": 0.273, "formation_energy_eV_per_atom": -0.706, "structure_is_from": "the Materials Project"}, {"formula": "N2", "space_group": "P4_2/mnm", "share_of_atoms": 0.045, "formation_energy_eV_per_atom": -0.047, "structure_is_from": "the Materials Project"}], "energy_above_that_mixture_meV_per_atom": 224}, "measured": ["Measured at 100 K: a = 19.915 Å, b = 6.598 Å, c = 10.598 Å and β = 111.48° (Fun et al., Acta Crystallographica E, 2010; COD 2225250). The relaxed volume is 2.8% smaller. In the measured cell, the relaxed fractional coordinates put every atom but H within 0.04 Å of its measured place, and every H within 0.21 Å. A measured place of H is often rough, above all where it was found with X-rays, which hardly see H and put it too near the atom that it is bonded to.", "Measured: volume 14.72 Å³/atom (100 K, diffraction)."], "structure": {"cell": {"a": 19.598, "b": 6.562, "c": 10.494, "beta": 111.09}, "sites": [["C", "4e", 0, 0.0465, 0.25], ["C", "4e", 0, 0.8294, 0.25], ["C", "8f", 0.0508, 0.1472, 0.3629], ["C", "8f", 0.0931, 0.1802, 0.9578], ["C", "8f", 0.0979, 0.034, 0.4678], ["C", "8f", 0.1433, 0.3195, 0.0696], ["H", "8f", 0.0523, 0.3125, 0.3655], ["H", "8f", 0.1375, 0.1074, 0.5555], ["N", "8f", 0.0466, 0.2797, 0.8543], ["Cl", "8f", 0.0891, 0.4833, 0.1296], ["Cl", "8f", 0.1962, 0.4715, 0.997], ["Cl", "8f", 0.2034, 0.1832, 0.2119]], "relaxed_in": "r²SCAN+rVV10", "before_relaxation": {"source": "a measured one from the Crystallography Open Database", "space_group": "C2/c", "cell": {"a": 19.915, "b": 6.598, "c": 10.598, "beta": 111.48}, "sites": [["C", "4e", 0, 0.043, 0.25], ["C", "4e", 0, 0.8281, 0.25], ["C", "8f", 0.0505, 0.1446, 0.3626], ["C", "8f", 0.0927, 0.1821, 0.9566], ["C", "8f", 0.0972, 0.0317, 0.4668], ["C", "8f", 0.1427, 0.3204, 0.068], ["H", "8f", 0.0513, 0.288, 0.3645], ["H", "8f", 0.1292, 0.098, 0.538], ["N", "8f", 0.0466, 0.2819, 0.8538], ["Cl", "8f", 0.0901, 0.4817, 0.1288], ["Cl", "8f", 0.1943, 0.4718, 0.9973], ["Cl", "8f", 0.2027, 0.1843, 0.2082]]}}, "notes_on_the_results": {"notes": ["The strongest bonds, judged by their lengths, form separate C₁₀H₄N₂Cl₆ groups, and the shortest contact between those is H–N at 2.68 Å. Between atoms other than H it is N–Cl at 3.14 Å.", "Another structure of this formula, a measured one (COD 2211775) in space group P2_1/c, made of separate C₅H₂NCl₃ molecules, lies 11 meV per atom below the crystal. That structure has a formation energy of −0.073 eV per atom and 14.4 Å³ per atom, and is listed with 44 atoms in its primitive cell. On its own mesh of k-points, that structure's gap is 3.5 eV in r²SCAN+rVV10.", "No moments survive from a start with parallel spins.", "The band gap is indirect, from the zone-boundary point k = (0.5, 0.5, 0) to a point near k = (0, 0.28, 0). At their nearest, the two edges' k-points lie 0.27 Å⁻¹ apart. The least direct gap lies at the zone-boundary point k = (0.5, 0.5, 0). Here k is in the reciprocal axes of the conventional cell."]}, "run_times": {"relaxation_and_ground_state": ["The learned potential PET-MAD, first guess at the structure, which DFT may not use (44 atoms): 16 s on 4 vCPUs (Intel Xeon).", "r²SCAN+rVV10 single point (44 atoms, 16 k-points, spin-polarised): 10 s on 16 vCPUs (AMD EPYC).", "r²SCAN+rVV10 relaxation, 3 runs (44 atoms): from 5 s (16 k-points, 2 steps) to 23 s (16 k-points, 12 steps) on 16 vCPUs (AMD EPYC), summing to 44 s.", "r²SCAN+rVV10 single point with band energies, 3 runs (44 atoms, 16 k-points): from 8 s (bands at 17 k-points) to 48 s (bands at 53 k-points) on 16 vCPUs, summing to 69 s.", "Together these used 34 vCPU-minutes."]}}